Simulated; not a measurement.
{"material": "amorphous Si₀.₉Ga₀.₁O₁.₆₇N₀.₁₉ on monolayer MoTe₂", "family": "amorphous insulators on monolayer channels", "design": {"channel": "MoTe2", "host": "Si", "guest": "Ga", "share": 0.1, "nitrogen": 0.1}, "what": "one periodic stack of amorphous Si₀.₉Ga₀.₁O₁.₆₇N₀.₁₉ and monolayer MoTe₂, with two interfaces", "formula": "Ga6Mo12H8N12O97Si51Te24", "method": "A stack is periodic, with one perfect trigonal prismatic sheet of 12 formula units between the two faces of a film of the insulator. The film was melted and quenched alone by the learned potential PET-MAD, with every mass set to 25 u, and four hydrogens on each face, which extra anions balance (two H₂O in an oxide). Restraints kept it within 21 Å, the anions apart, and each hydrogen on an anion near its face. That potential, with D3's dispersion, laid the sheet on the film and set the stack's height. Then r²SCAN+rVV10 relaxed its atoms for up to about eight steps at Γ, and r²SCAN at one other k-point lined up the sheet and the film's middle by the potentials at their atoms. The insulator's edges are medians over 6 cells of the glass alone, which PET-MAD quenched and r²SCAN relaxed. They are from PBE0 with 1/ε∞ of exact exchange, in one snapshot of PET-MAD's zero-point and 300 K vibrations. The sheet is cut from the 2H crystal, as r²SCAN+rVV10 relaxes that. Its edges are the free sheet's in HSE06, each moved as spin–orbit coupling moves r²SCAN's. The code is our DFT code, but for the crystal, the spin–orbit shifts and the glass's ε∞, which are VASP's.", "check_against_measurements": {"summary": "This method failed its check, against 20 barriers for holes by photoemission on MoS₂ and WS₂ of one or more layers. A change of insulator was 1.31 eV off (root mean square), where 0.5 was allowed and predicting no change gives 1.28. The values were 1.0 eV off, and the worst, one each of TiO₂ and ZnO, 2.5 eV. Three changes of channel on silica were 0.95 eV off, against 0.57. Six conduction edges by internal photoemission were from 0.4 eV too low to 1.4 eV too high. These figures are from before hydrogen was tethered to the anions in the melt. The channel's gap, which the barrier for electrons subtracts, is unchecked, as are the density, the permittivity and the bonds.", "properties": {}}, "caveats": ["The barriers rest on the dipoles of the film's faces, which the potential and the assumed amount of hydrogen set, and the standard errors leave that out. The potential feels no long-range field, and nothing keeps a film unpolarised. So a stack's barriers are for the film's middle, between faces whose own can differ by 2 eV. An insulator that is grown on a sheet may meet it quite differently, and its screening of the sheet's gap isn't included.", "A stack has a gap if r²SCAN gives it over 0.3 eV at its one k-point. The others are averaged in, and the mean is unsound if they are the majority.", "By our own rule, a cell is partly crystallised if its cations' strongest Bragg peak is over half a perfect crystal's. Glassy ones have 0.15 to 0.4 of it, and some lie between.", "The hybrid's gaps of these glasses can miss those of real films by about 2 eV either way. Silica's is 9.9 eV against a measured 8.9 (Afanas'ev and Stesmans, 2000).", "The quick quench leaves defects in some films, such as molecules of water, or silicon with under four anions."], "against_photoemission": "This very pair wasn't compared. In the check's SiO₂ on multilayer MoTe₂, the insulator's conduction edge over the channel's valence edge is 0.28 eV below one group's measured value. Nitrogen moves the valence edge, and this design may miss by another amount.", "this_stack": {"electron_barrier_ev": 2.725, "hole_barrier_ev": 4.067, "r2scan_gap_at_one_k_point_ev": 1.492}, "mean_of_all_stacks": {"electron_barrier_ev": 2.144, "hole_barrier_ev": 4.65, "percent_with_a_gap": 75.0}, "partly_crystallised": false, "strongest_bragg_peak_of_the_cations": 0.196, "closest_pair_across_without_hydrogen": {"atoms": "Te–Ga", "angstrom": 2.76}, "hydrogens_on_no_anion": 0, "oxygens_with_two_or_more_hydrogens": 0, "silicons_with_under_four_anions": 3, "quench_ps": 13.8, "structure_from_learned_potential": {"lattice_angstrom": [[12.271, 0.0, 0.0], [-6.135, 10.627, 0.0], [0.0, 0.0, 29.007]], "sites_fractional": [["Mo", 0.1352, 0.6496, 0.0488], ["Te", 0.7979, 0.3153, 0.988], ["Te", 0.8036, 0.3153, 0.1117], ["Mo", 0.3031, 0.9821, 0.0495], ["Te", 0.9689, 0.6492, 0.9873], ["Te", 0.9716, 0.6505, 0.1117], ["Mo", 0.1365, 0.1486, 0.0493], ["Te", 0.8037, 0.8163, 0.9874], ["Te", 0.8039, 0.8145, 0.1102], ["Mo", 0.3027, 0.4823, 0.0473], ["Te", 0.9693, 0.1459, 0.9874], ["Te", 0.9699, 0.1494, 0.1112], ["Mo", 0.4698, 0.8151, 0.0489], ["Te", 0.1296, 0.4811, 0.9867], ["Te", 0.1338, 0.4795, 0.1086], ["Mo", 0.4697, 0.3148, 0.0497], ["Te", 0.1374, 0.9825, 0.9871], ["Te", 0.1365, 0.9824, 0.1114], ["Mo", 0.636, 0.6486, 0.0489], ["Te", 0.3037, 0.3138, 0.9869], ["Te", 0.3026, 0.3177, 0.1104], ["Mo", 0.8033, 0.9823, 0.0496], ["Te", 0.4711, 0.6499, 0.9863], ["Te", 0.4674, 0.6469, 0.1103], ["Mo", 0.6355, 0.1483, 0.0501], ["Te", 0.3032, 0.816, 0.9871], ["Te", 0.3028, 0.8144, 0.111], ["Mo", 0.8041, 0.4835, 0.0502], ["Te", 0.4698, 0.1482, 0.9877], ["Te", 0.469, 0.1483, 0.1118], ["Mo", 0.971, 0.8157, 0.049], ["Te", 0.6357, 0.4804, 0.9881], ["Te", 0.6364, 0.4829, 0.1115], ["Mo", 0.9653, 0.3123, 0.0482], ["Te", 0.6372, 0.9828, 0.9876], ["Te", 0.636, 0.9807, 0.1116], ["O", 0.9394, 0.2198, 0.4816], ["O", 0.4592, 0.1639, 0.6415], ["O", 0.4286, 0.9567, 0.3213], ["O", 0.7222, 0.3103, 0.4229], ["Si", 0.6056, 0.2577, 0.6259], ["N", 0.3977, 0.9509, 0.6987], ["Si", 0.6885, 0.9447, 0.5551], ["O", 0.6665, 0.6019, 0.5266], ["O", 0.6762, 0.1855, 0.647], ["Si", 0.9625, 0.774, 0.7132], ["O", 0.5205, 0.2371, 0.4821], ["Si", 0.6301, 0.1765, 0.3995], ["Si", 0.3379, 0.0143, 0.737], ["O", 0.0049, 0.3441, 0.2278], ["Si", 0.1288, 0.0514, 0.6743], ["O", 0.8199, 0.0709, 0.5433], ["Si", 0.2307, 0.6546, 0.3159], ["O", 0.2267, 0.5495, 0.2081], ["O", 0.0633, 0.7895, 0.5963], ["Si", 0.7758, 0.8606, 0.4359], ["Si", 0.4154, 0.1723, 0.4413], ["O", 0.6514, 0.0989, 0.7542], ["O", 0.458, 0.033, 0.5255], ["O", 0.5323, 0.612, 0.5982], ["O", 0.2116, 0.6555, 0.371], ["O", 0.8221, 0.8534, 0.384], ["Si", 0.5094, 0.5319, 0.7219], ["Si", 0.365, 0.0191, 0.6536], ["Si", 0.7822, 0.6427, 0.4914], ["O", 0.4257, 0.162, 0.7504], ["O", 0.5554, 0.3887, 0.7919], ["N", 0.8317, 0.6627, 0.897], ["O", 0.9233, 0.2811, 0.9009], ["Si", 0.6507, 0.9683, 0.7401], ["N", 0.7853, 0.6782, 0.6044], ["O", 0.7972, 0.0294, 0.8653], ["O", 0.198, 0.3951, 0.6843], ["O", 0.5341, 0.1745, 0.2793], ["O", 0.1318, 0.1651, 0.2992], ["Si", 0.1594, 0.0551, 0.3201], ["O", 0.4743, 0.7776, 0.6422], ["O", 0.7712, 0.524, 0.3778], ["N", 0.0461, 0.4496, 0.6384], ["O", 0.1847, 0.5382, 0.8717], ["O", 0.7567, 0.9703, 0.7762], ["Si", 0.0691, 0.7642, 0.4939], ["O", 0.6002, 0.9285, 0.5111], ["O", 0.0261, 0.9991, 0.7999], ["O", 0.0177, 0.9118, 0.6878], ["Ga", 0.0805, 0.6309, 0.4027], ["Si", 0.6791, 0.2493, 0.299], ["O", 0.2967, 0.5512, 0.6165], ["O", 0.7942, 0.8944, 0.3002], ["O", 0.9975, 0.2306, 0.8263], ["Si", 0.688, 0.406, 0.8088], ["O", 0.3062, 0.9312, 0.6089], ["N", 0.2119, 0.8354, 0.5195], ["O", 0.6513, 0.991, 0.6015], ["O", 0.1639, 0.159, 0.7165], ["O", 0.1498, 0.5144, 0.2933], ["Si", 0.1314, 0.7948, 0.7901], ["Si", 0.5731, 0.1804, 0.5221], ["O", 0.623, 0.0596, 0.4282], ["Si", 0.7633, 0.2285, 0.774], ["O", 0.9041, 0.2731, 0.7526], ["Ga", 0.0266, 0.4543, 0.8948], ["O", 0.0992, 0.4735, 0.7894], ["Si", 0.0623, 0.2109, 0.3361], ["Si", 0.4206, 0.2854, 0.7714], ["Si", 0.7375, 0.9101, 0.8277], ["O", 0.7498, 0.8616, 0.2116], ["O", 0.0182, 0.7777, 0.2382], ["O", 0.0235, 0.5668, 0.2323], ["O", 0.9079, 0.3136, 0.5615], ["O", 0.6762, 0.3993, 0.6408], ["Si", 0.9269, 0.7724, 0.5799], ["O", 0.799, 0.5505, 0.813], ["O", 0.868, 0.0946, 0.2461], ["Si", 0.726, 0.0863, 0.6436], ["Ga", 0.3964, 0.7902, 0.6951], ["O", 0.3767, 0.7051, 0.302], ["O", 0.2544, 0.9399, 0.7819], ["O", 0.3516, 0.6393, 0.8055], ["O", 0.0786, 0.7661, 0.7381], ["Ga", 0.4882, 0.866, 0.2954], ["N", 0.1279, 0.1152, 0.626], ["O", 0.7785, 0.523, 0.4664], ["Si", 0.2355, 0.3186, 0.717], ["O", 0.1886, 0.0856, 0.3753], ["O", 0.9478, 0.9129, 0.5758], ["O", 0.8771, 0.7861, 0.7542], ["O", 0.3194, 0.0257, 0.4559], ["O", 0.8752, 0.9814, 0.4654], ["O", 0.9477, 0.0824, 0.3587], ["O", 0.896, 0.6533, 0.6823], ["O", 0.6959, 0.8188, 0.5588], ["O", 0.1046, 0.1544, 0.4493], ["Si", 0.8032, 0.4612, 0.4212], ["N", 0.3872, 0.3723, 0.7327], ["O", 0.6585, 0.3385, 0.8595], ["O", 0.7668, 0.735, 0.4563], ["Ga", 0.7415, 0.5642, 0.6568], ["O", 0.1685, 0.2886, 0.3758], ["O", 0.6791, 0.1821, 0.3473], ["O", 0.5965, 0.2512, 0.5698], ["Si", 0.6671, 0.678, 0.5735], ["O", 0.7122, 0.6033, 0.3001], ["O", 0.4156, 0.8699, 0.4586], ["O", 0.6387, 0.8559, 0.4329], ["O", 0.4494, 0.5784, 0.6829], ["O", 0.878, 0.1805, 0.6357], ["Si", 0.9052, 0.6309, 0.8527], ["Si", 0.1946, 0.8962, 0.5727], ["O", 0.7093, 0.1946, 0.5083], ["N", 0.9318, 0.7239, 0.5195], ["O", 0.7798, 0.241, 0.266], ["Si", 0.5707, 0.9274, 0.4572], ["N", 0.0103, 0.7762, 0.8268], ["Si", 0.9321, 0.8503, 0.8036], ["O", 0.637, 0.5443, 0.7048], ["Si", 0.8416, 0.2036, 0.5228], ["Si", 0.9896, 0.1172, 0.4842], ["O", 0.016, 0.9273, 0.321], ["N", 0.2696, 0.0453, 0.2919], ["Si", 0.2034, 0.1989, 0.4084], ["O", 0.3442, 0.2508, 0.4304], ["Si", 0.4048, 0.0628, 0.3004], ["Si", 0.7594, 0.9489, 0.2551], ["O", 0.1841, 0.0145, 0.5544], ["O", 0.1743, 0.737, 0.2917], ["O", 0.5892, 0.8031, 0.8311], ["Si", 0.7836, 0.5356, 0.3223], ["Si", 0.0355, 0.6759, 0.2677], ["O", 0.4913, 0.1654, 0.3955], ["O", 0.9342, 0.6114, 0.3099], ["O", 0.7311, 0.3391, 0.7701], ["O", 0.9567, 0.5433, 0.8737], ["O", 0.0795, 0.7462, 0.4405], ["O", 0.9462, 0.4885, 0.4164], ["N", 0.3051, 0.2255, 0.813], ["Si", 0.1929, 0.5156, 0.6582], ["Si", 0.4958, 0.722, 0.7867], ["O", 0.0543, 0.1263, 0.5339], ["O", 0.2446, 0.6368, 0.6927], ["O", 0.9868, 0.2712, 0.3113], ["N", 0.5136, 0.8298, 0.746], ["O", 0.5302, 0.6178, 0.7681], ["O", 0.1457, 0.2988, 0.7647], ["Si", 0.0787, 0.0506, 0.5752], ["O", 0.2556, 0.0299, 0.6878], ["Si", 0.4417, 0.6355, 0.6332], ["Si", 0.2083, 0.5923, 0.8193], ["O", 0.717, 0.3943, 0.3022], ["Si", 0.9084, 0.2356, 0.2631], ["O", 0.1844, 0.7088, 0.8104], ["Si", 0.8712, 0.1823, 0.8582], ["Si", 0.1002, 0.4912, 0.2398], ["O", 0.7749, 0.211, 0.8296], ["Si", 0.3521, 0.938, 0.4888], ["O", 0.7073, 0.0005, 0.6882], ["Si", 0.8981, 0.9399, 0.3413], ["O", 0.6252, 0.941, 0.2624], ["Si", 0.9535, 0.3206, 0.6143], ["Si", 0.0333, 0.325, 0.7817], ["Ga", 0.1468, 0.1499, 0.7887], ["O", 0.8167, 0.8378, 0.8354], ["H", 0.735, 0.6872, 0.3098], ["H", 0.7944, 0.8159, 0.2148], ["H", 0.0521, 0.8588, 0.2531], ["H", 0.3011, 0.5697, 0.2257], ["H", 0.3141, 0.1662, 0.835], ["H", 0.7546, 0.5823, 0.9077], ["H", 0.8022, 0.7234, 0.8879], ["H", 0.7002, 0.2908, 0.865]]}, "structure_after_r2scan": {"lattice_angstrom": [[12.271, 0.0, 0.0], [-6.135, 10.627, 0.0], [0.0, 0.0, 29.007]], "sites_fractional": [["Mo", 0.0887, 0.6322, 0.0483], ["Te", 0.7498, 0.2881, 0.9839], ["Te", 0.7531, 0.2879, 0.1106], ["Mo", 0.2601, 0.9559, 0.0472], ["Te", 0.9233, 0.6236, 0.9852], ["Te", 0.9214, 0.6239, 0.1112], ["Mo", 0.0871, 0.1296, 0.0469], ["Te", 0.7548, 0.79, 0.9837], ["Te", 0.7531, 0.7864, 0.1089], ["Mo", 0.2609, 0.4558, 0.0453], ["Te", 0.9186, 0.1188, 0.9841], ["Te", 0.9195, 0.1216, 0.1103], ["Mo", 0.4139, 0.7825, 0.047], ["Te", 0.0819, 0.4574, 0.989], ["Te", 0.0848, 0.4525, 0.1049], ["Mo", 0.4137, 0.2829, 0.0466], ["Te", 0.0874, 0.9562, 0.9869], ["Te", 0.0871, 0.9566, 0.1069], ["Mo", 0.587, 0.6276, 0.046], ["Te", 0.2532, 0.2876, 0.9829], ["Te", 0.254, 0.291, 0.1095], ["Mo", 0.759, 0.9547, 0.0474], ["Te", 0.4217, 0.624, 0.9826], ["Te", 0.4206, 0.6208, 0.1087], ["Mo", 0.5857, 0.1284, 0.0474], ["Te", 0.2541, 0.79, 0.984], ["Te", 0.256, 0.7911, 0.111], ["Mo", 0.7618, 0.456, 0.0477], ["Te", 0.4196, 0.1216, 0.9839], ["Te", 0.4195, 0.1232, 0.1102], ["Mo", 0.9151, 0.7829, 0.0469], ["Te", 0.5886, 0.4549, 0.9869], ["Te", 0.5869, 0.4556, 0.1065], ["Mo", 0.9088, 0.2782, 0.0463], ["Te", 0.5868, 0.9557, 0.9872], ["Te", 0.5863, 0.9552, 0.1072], ["O", 0.9461, 0.2128, 0.4796], ["O", 0.4651, 0.1653, 0.6403], ["O", 0.4363, 0.974, 0.3253], ["O", 0.7374, 0.312, 0.4248], ["Si", 0.6128, 0.2597, 0.6269], ["N", 0.4025, 0.9528, 0.6984], ["Si", 0.6963, 0.9495, 0.5563], ["O", 0.6737, 0.6151, 0.5266], ["O", 0.6836, 0.1907, 0.6504], ["Si", 0.9696, 0.7792, 0.7137], ["O", 0.5326, 0.2385, 0.4834], ["Si", 0.6435, 0.1805, 0.4005], ["Si", 0.3454, 0.0184, 0.7368], ["O", 0.0318, 0.3557, 0.231], ["Si", 0.1368, 0.0556, 0.6741], ["O", 0.8305, 0.0709, 0.5437], ["Si", 0.2544, 0.6598, 0.3205], ["O", 0.2314, 0.5727, 0.2018], ["O", 0.0721, 0.789, 0.5944], ["Si", 0.7867, 0.8585, 0.4347], ["Si", 0.429, 0.1764, 0.4422], ["O", 0.6606, 0.1023, 0.7513], ["O", 0.4684, 0.032, 0.5249], ["O", 0.5426, 0.614, 0.6008], ["O", 0.21, 0.64, 0.3737], ["O", 0.8408, 0.8614, 0.3831], ["Si", 0.5161, 0.5369, 0.7225], ["Si", 0.3712, 0.0206, 0.6531], ["Si", 0.7877, 0.6444, 0.4921], ["O", 0.434, 0.1665, 0.7493], ["O", 0.5663, 0.3957, 0.7886], ["N", 0.8193, 0.6541, 0.8922], ["O", 0.9237, 0.2875, 0.8991], ["Si", 0.6594, 0.9706, 0.739], ["N", 0.796, 0.6804, 0.604], ["O", 0.8021, 0.035, 0.8642], ["O", 0.2024, 0.3983, 0.684], ["O", 0.5567, 0.1898, 0.2811], ["O", 0.1475, 0.1834, 0.3007], ["Si", 0.1791, 0.0738, 0.3184], ["O", 0.4834, 0.783, 0.6412], ["O", 0.7897, 0.5339, 0.3859], ["N", 0.0564, 0.4563, 0.6353], ["O", 0.1887, 0.5444, 0.8727], ["O", 0.7651, 0.9736, 0.7751], ["Si", 0.0766, 0.77, 0.4906], ["O", 0.6118, 0.928, 0.5106], ["O", 0.0343, 0.0064, 0.7992], ["O", 0.0256, 0.9158, 0.6871], ["Ga", 0.0757, 0.6326, 0.3984], ["Si", 0.7001, 0.2602, 0.3019], ["O", 0.3064, 0.5544, 0.6164], ["O", 0.8132, 0.9018, 0.2987], ["O", 0.0043, 0.2353, 0.826], ["Si", 0.6996, 0.4123, 0.8045], ["O", 0.3142, 0.933, 0.608], ["N", 0.2198, 0.8373, 0.5171], ["O", 0.657, 0.0043, 0.5999], ["O", 0.1713, 0.1635, 0.716], ["O", 0.1921, 0.5287, 0.2912], ["Si", 0.1381, 0.8002, 0.7907], ["Si", 0.5843, 0.1792, 0.5228], ["O", 0.6316, 0.0597, 0.4279], ["Si", 0.7723, 0.2325, 0.7712], ["O", 0.9147, 0.2778, 0.751], ["Ga", 0.0309, 0.4613, 0.8965], ["O", 0.1073, 0.4787, 0.7896], ["Si", 0.0775, 0.2246, 0.3389], ["Si", 0.4296, 0.2906, 0.7701], ["Si", 0.7447, 0.9159, 0.8271], ["O", 0.7308, 0.8857, 0.2129], ["O", 0.0219, 0.7759, 0.2524], ["O", 0.0368, 0.5713, 0.2414], ["O", 0.9232, 0.3152, 0.5589], ["O", 0.6797, 0.4024, 0.6403], ["Si", 0.9366, 0.7743, 0.5788], ["O", 0.8145, 0.5553, 0.8075], ["O", 0.8879, 0.1102, 0.2515], ["Si", 0.7332, 0.0922, 0.6439], ["Ga", 0.4046, 0.7941, 0.6947], ["O", 0.4061, 0.7261, 0.316], ["O", 0.2619, 0.9454, 0.7818], ["O", 0.3581, 0.645, 0.806], ["O", 0.0856, 0.7719, 0.7385], ["Ga", 0.5073, 0.8867, 0.3061], ["N", 0.1377, 0.1193, 0.6254], ["O", 0.7766, 0.5148, 0.4732], ["Si", 0.2421, 0.3228, 0.7165], ["O", 0.2088, 0.0978, 0.3737], ["O", 0.9579, 0.915, 0.5755], ["O", 0.885, 0.7937, 0.7542], ["O", 0.3339, 0.0282, 0.4545], ["O", 0.8853, 0.9728, 0.467], ["O", 0.9609, 0.0919, 0.3585], ["O", 0.9033, 0.6577, 0.6829], ["O", 0.7036, 0.8253, 0.5641], ["O", 0.1115, 0.1436, 0.4486], ["Si", 0.8143, 0.4625, 0.4285], ["N", 0.3943, 0.3768, 0.7314], ["O", 0.6697, 0.3474, 0.8556], ["O", 0.7728, 0.7278, 0.4523], ["Ga", 0.7495, 0.5676, 0.6572], ["O", 0.181, 0.2955, 0.3799], ["O", 0.6953, 0.1849, 0.3487], ["O", 0.6107, 0.2491, 0.5708], ["Si", 0.6766, 0.6838, 0.5756], ["O", 0.7505, 0.6173, 0.3048], ["O", 0.4265, 0.8694, 0.458], ["O", 0.6517, 0.8586, 0.4315], ["O", 0.4549, 0.5863, 0.6848], ["O", 0.8847, 0.1861, 0.6345], ["Si", 0.9085, 0.6338, 0.8508], ["Si", 0.2033, 0.8963, 0.5712], ["O", 0.7197, 0.1926, 0.5079], ["N", 0.9399, 0.7292, 0.5177], ["O", 0.8045, 0.2629, 0.2679], ["Si", 0.5815, 0.9273, 0.4568], ["N", 0.0169, 0.7824, 0.8271], ["Si", 0.9403, 0.8577, 0.8037], ["O", 0.6439, 0.552, 0.7039], ["Si", 0.8526, 0.2022, 0.5217], ["Si", 0.9982, 0.1118, 0.484], ["O", 0.0359, 0.9434, 0.3197], ["N", 0.2918, 0.0723, 0.2888], ["Si", 0.2164, 0.2021, 0.4098], ["O", 0.3557, 0.2538, 0.4328], ["Si", 0.4224, 0.0824, 0.3008], ["Si", 0.7713, 0.968, 0.2595], ["O", 0.1928, 0.0154, 0.5536], ["O", 0.1994, 0.7442, 0.2967], ["O", 0.5966, 0.8086, 0.8307], ["Si", 0.8105, 0.5447, 0.331], ["Si", 0.0556, 0.6808, 0.2775], ["O", 0.5076, 0.1757, 0.3961], ["O", 0.9666, 0.6151, 0.3247], ["O", 0.7384, 0.3417, 0.7659], ["O", 0.9621, 0.5502, 0.8736], ["O", 0.084, 0.756, 0.4365], ["O", 0.9596, 0.4967, 0.4269], ["N", 0.3156, 0.2314, 0.8121], ["Si", 0.2008, 0.5202, 0.6574], ["Si", 0.5023, 0.7261, 0.787], ["O", 0.0645, 0.1279, 0.5335], ["O", 0.252, 0.6416, 0.6916], ["O", 0.0045, 0.2902, 0.3161], ["N", 0.5218, 0.833, 0.7453], ["O", 0.536, 0.6202, 0.7693], ["O", 0.1552, 0.3048, 0.7648], ["Si", 0.0888, 0.0524, 0.575], ["O", 0.263, 0.0339, 0.6871], ["Si", 0.4505, 0.64, 0.6341], ["Si", 0.2147, 0.5974, 0.8204], ["O", 0.7389, 0.4039, 0.311], ["Si", 0.9308, 0.2529, 0.2665], ["O", 0.1913, 0.7142, 0.8104], ["Si", 0.8762, 0.188, 0.8571], ["Si", 0.1234, 0.5048, 0.2408], ["O", 0.7814, 0.2148, 0.8266], ["Si", 0.3627, 0.9381, 0.4879], ["O", 0.7157, 0.0012, 0.6865], ["Si", 0.915, 0.951, 0.3405], ["O", 0.6499, 0.9746, 0.2774], ["Si", 0.9647, 0.325, 0.6125], ["Si", 0.042, 0.3304, 0.7815], ["Ga", 0.1564, 0.157, 0.7891], ["O", 0.8247, 0.8448, 0.8353], ["H", 0.7644, 0.6989, 0.3133], ["H", 0.7788, 0.849, 0.2013], ["H", 0.0224, 0.8404, 0.2722], ["H", 0.3003, 0.556, 0.2019], ["H", 0.3256, 0.1734, 0.8346], ["H", 0.7465, 0.5689, 0.9017], ["H", 0.7828, 0.7084, 0.8822], ["H", 0.7147, 0.3041, 0.8632]]}, "definitions": "The barrier for holes is the channel's valence edge less the insulator's, and that for electrons is the insulator's conduction edge less the channel's. By our own rule, the glass's valence edge passes over one filled level for every 20 anions, which in oxides usually puts it 0.2 to 0.7 eV under the highest, and with nitrogen can put it further. Its conduction edge passes over up to as many empty levels that are spread over fewer than ten atoms.", "run_times": ["r²SCAN and HSE06 on the channel in our DFT code, 2 runs (3 to 12 atoms): 17 to 235 s each on 16 vCPUs (AMD EPYC, Intel Xeon).", "melt, quench and vibrations of the glass with PET-MAD, 6 runs (117 atoms): 2,548 to 3,934 s each on 4 vCPUs (AMD EPYC).", "r²SCAN relaxation of the glass in our DFT code, 6 runs (117 atoms): 154 to 211 s each on 16 vCPUs (AMD EPYC).", "levels of the glass in our DFT code, once with HSE06 and twice with dielectric-dependent PBE0, 6 runs (117 atoms): 202 to 371 s each on 16 vCPUs (AMD EPYC).", "melt and quench of the film with PET-MAD, 16 runs (174 atoms): 1,606 to 3,369 s each on 4 vCPUs (AMD EPYC, Intel Xeon).", "relaxation of the sheet on the film with PET-MAD and D3, 16 runs (210 atoms): 471 to 1,171 s each on 4 vCPUs (AMD EPYC, Intel Xeon).", "r²SCAN+rVV10 relaxation of the stack in our DFT code, 16 runs (210 atoms): 83 to 332 s each on 16 vCPUs (AMD EPYC)."]}